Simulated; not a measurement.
{"series": "Crystals of Y with 1 ligand bound by 1 N, 2 ligands bound by 5 C", "what_changes": "the ligands, or the crystal's form", "about": "These values are gathered from the members' own records, and the series may have further members that aren't given here. A pair of members is compared in the methods that have both. The methods disagree on it if two put it in opposite orders, each by more than any stated margin, and it's otherwise too close to tell if one is within that margin. Signs are counted likewise. A percentage is null where the mean size is within the margin. Agreement between methods doesn't show that they're right.", "quantities": [{"quantity": "the static energy of sublimation, in kJ/mol", "methods_and_checks": ["Plane-wave PAW DFT in VASP 6.6.1, at 520 eV, without spin–orbit coupling. rev-vdW-DF2 relaxed the crystal, with its cell and in its starting symmetry unless a mode at Γ proved clearly unstable, and the free molecule. r²SCAN-D4, r²SCAN+rVV10 and, in all but the dearest crystals, PBE0-D4 are single points on those structures. The compound is taken to stay this crystal and to evaporate whole: melting, other crystal forms, the loss of a ligand and decomposition weren't calculated, so a value doesn't show that it can be sublimed. In a check against measurements, rev-vdW-DF2 met our marks for enthalpies and temperatures, but missed our mark for changes between like compounds. They're mostly halides, carbonyls, cyclopentadienyls and β-diketonates, with no amide or alkoxide. Some vibrations, single points and gases' shapes were redone after its first scores. On 69 measured crystals the enthalpy's mean error was 13% in rev-vdW-DF2, 13% in r²SCAN-D4, 19% in r²SCAN+rVV10 and 11% in PBE0-D4, with biases of +8%, +3%, +17% and +3%. Part of that is the measurements', as two of one compound differ by 13% on average, in the 39 that have several. In rev-vdW-DF2 the change between 92 like pairs was off by 14 kJ/mol (81% of its mean size), with the right sign in 40 of the 53 changes of 10 kJ/mol or more. On 29, the kelvins at which a measured pressure is reached were off by 8%, 12%, 8% and 12%, in that order of methods, and the pressures by a mean 1.0, 1.6, 1.0 and 1.7 powers of ten. For the 16 metal-organics, hypothetical packings included, log10 of the calculated pressure over the measured one averaged +1.2, +1.9, +0.1 and +2.4, and 9 M(acac)3's entropies of sublimation were 12 to 20% too high, which r²SCAN+rVV10's high enthalpies offset. Hypothetical packings were off by 24% in 25 enthalpies and 15% in 6 temperatures, in rev-vdW-DF2. The worst temperature, ZrBr4's, was off by -44%."], "members": [{"member": "Y(hmds)(C10H9)2 (hmds is C[Si](C)(C)[N-][Si](C)(C)C; C10H9 is Cc1cc2cccc[c-]2c1) in P2_1/c, hypothetical, packed as its analogue in COD 7003965", "rev-vdW-DF2": 148.7, "r²SCAN-D4": 131.2, "r²SCAN+rVV10": 151.5, "PBE0-D4": 128.3}, {"member": "Y(hmds)(C5Me5)2 (hmds is C[Si](C)(C)[N-][Si](C)(C)C; C5Me5 is Cc1c(C)c(C)[c-](C)c1C) in P-3, hypothetical, packed as its analogue in COD 4103945", "rev-vdW-DF2": 147.1, "r²SCAN-D4": 127.0, "r²SCAN+rVV10": 151.3, "PBE0-D4": 119.5}], "agreement": {"margin": 2.0, "all methods": {"on_each_member's_sign": {"agree": 2, "disagree": 0}, "on_each_pair's_order": {"agree": 0, "disagree": 0, "too_close_to_tell": 1}}, "r²SCAN-D4 against rev-vdW-DF2": {"on_each_member's_sign": {"agree": 2, "disagree": 0}, "on_each_pair's_order": {"agree": 0, "disagree": 0, "too_close_to_tell": 1}, "mean_difference": -18.8, "mean_absolute_difference_as_percent_of_the_mean_size": 12.7, "mean_absolute_difference_in_changes_between_members_as_percent_of_their_mean_size": null}, "r²SCAN+rVV10 against rev-vdW-DF2": {"on_each_member's_sign": {"agree": 2, "disagree": 0}, "on_each_pair's_order": {"agree": 0, "disagree": 0, "too_close_to_tell": 1}, "mean_difference": 3.5, "mean_absolute_difference_as_percent_of_the_mean_size": 2.4, "mean_absolute_difference_in_changes_between_members_as_percent_of_their_mean_size": null}, "PBE0-D4 against rev-vdW-DF2": {"on_each_member's_sign": {"agree": 2, "disagree": 0}, "on_each_pair's_order": {"agree": 0, "disagree": 0, "too_close_to_tell": 1}, "mean_difference": -24.0, "mean_absolute_difference_as_percent_of_the_mean_size": 16.2, "mean_absolute_difference_in_changes_between_members_as_percent_of_their_mean_size": null}}}]}